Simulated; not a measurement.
{"formula": "Li2RaMg(PO4)2", "space_group": "P-3", "property": "spin–orbit splittings at the band edges", "method": {"name": "r²SCAN with spin–orbit coupling", "program": "dft", "known_error": "In our tests on 11 semiconductors with no atom heavier than tellurium, r²SCAN's split-off energies were typically 5% under the measured ones (in Carrier and Wei, arXiv:cond-mat/0403409), while its gaps are usually too narrow, and its spin splittings have had only one test against measurement (Sakano et al., arXiv:1205.3005)."}, "notes": ["The bands, and so the gap, were made self-consistent with spin–orbit coupling, with no atom moved.", "The crystal has an inversion, which with time reversal keeps every level twofold, so no band's spins are split.", "The remaining notes are on the crystal's structure and ground state.", "Nearly all the compounds of Ra from which the hull is built are copies of like elements' compounds, so a missing competing phase is likelier than usual.", "The gap in r²SCAN is typically 20 to 30% too narrow, by our tests."], "caution": "The crystal's structure or ground state is in some doubt; see the notes after the results.", "structure": {"cell": {"a": 4.985, "c": 7.852}, "sites": [["Li", "2d", "1/3", "2/3", 0.3754], ["Ra", "1a", 0, 0, 0], ["Mg", "1b", 0, 0, 0.5], ["P", "2d", "1/3", "2/3", 0.7267], ["O", "2d", "1/3", "2/3", 0.9202], ["O", "6g", 0.0586, 0.361, 0.6578]], "relaxed_in": "r²SCAN", "starting_structure": "a guess, made by putting other elements into another crystal's structure, with its cell estimated from like compounds, by learned potentials and a fit to DFT's volumes"}, "values": {"r²SCAN_gap_without_the_coupling_eV": 6.1, "r²SCAN_gap_with_the_coupling_eV": 6.06, "valence_top_at": "A", "conduction_bottom_at": "Γ", "valence_spin_splitting_meV": 0, "valence_spin_splitting_coefficient_α_eV_Å": 0, "conduction_spin_splitting_meV": 0, "conduction_spin_splitting_coefficient_α_eV_Å": 0}, "ground_state": {"method": "r²SCAN", "program": "dft", "energy_above_hull_meV_per_atom": 0, "magnetic_order": "none"}, "notes_on_the_results": {"notes": ["Without the coupling, neither edge is a threefold level that lies clear of the other bands, so no split-off energy is given.", "The remaining notes are on the crystal's structure and ground state.", "The crystal's relaxation moved far from the starting structure."]}, "run_times": {"this_property": ["r²SCAN+SOC single point with band energies (14 atoms, 75 k-points, with a search for the band edges over many further k-points): 85 s on 16 vCPUs (Intel Xeon)."]}}